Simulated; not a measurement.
{"formula": "Mg6PdIn3", "space_group": "P2_1/m", "property": "electric field gradients and quadrupole couplings", "method": {"name": "r²SCAN", "program": "dft", "known_error": "In our tests on 74 crystals, 83 quadrupole couplings of various elements lay typically 10% from the measured ones, and within 25% four times in five, though small ones can be far off."}, "notes": ["Spin–orbit coupling is left out, which can move the gradients at and beside In. In our tests it moved some heavy elements' by next to nothing, and Bi's in Bi₂Se₃ by over half."], "caution": "Some of these results are doubtful; see the notes after them.", "structure": {"cell": {"a": 9.341, "b": 4.514, "c": 10.044, "beta": 95.25}, "sites": [["Mg", "2e", 0.0536, 0.25, 0.3848], ["Mg", "2e", 0.1438, 0.25, 0.6948], ["Mg", "2e", 0.1994, 0.25, 0.9873], ["Mg", "2e", 0.4466, 0.25, 0.5954], ["Mg", "2e", 0.6675, 0.25, 0.1956], ["Mg", "2e", 0.8791, 0.25, 0.8375], ["Pd", "2e", 0.9432, 0.25, 0.1246], ["In", "2e", 0.3477, 0.25, 0.2838], ["In", "2e", 0.5449, 0.25, 0.901], ["In", "2e", 0.7588, 0.25, 0.505]], "relaxed_in": "r²SCAN", "starting_structure": "a calculated one from the Alexandria database"}, "values": {"sites": null}, "ground_state": {"method": "r²SCAN", "program": "dft", "energy_above_hull_meV_per_atom": 39, "magnetic_order": "none"}, "notes_on_the_results": {"notes": ["The gradients are for atoms at rest. Vzz is the tensor's principal value of largest size, in 10²¹ V/m², and η its asymmetry. C_Q is the size of eQVzz/h, for ¹¹⁵In, which has spin 9/2 and Q = +772 mb (Stone, IAEA, INDC(NDS)-0833, 2021). A site's number counts its element's sites in the structure's order. None is given as a value, since a gradient at In didn't settle.", "At In1, Vzz = −1.70 at 65° to its shortest bond (to Mg) and η = 0.20, so ¹¹⁵In has C_Q = 31.7 MHz and its highest NQR line at 5.26 MHz. A coarser mesh of k-points changes it by 24%.", "The gradient at In2 didn't settle, since its Vzz of about −0.37 changes by 0.43 on a coarser mesh of k-points.", "At In3, Vzz = +4.41 at 86° to its shortest bond (to Mg) and η = 0.23, so ¹¹⁵In has C_Q = 82.3 MHz and its highest NQR line at 13.7 MHz. A coarser mesh of k-points changes it by 9%.", "By Löwdin's projections, In1's p orbital along the axis of Vzz holds 1.10 electrons, and the two across it 0.84 each on average; In3's p orbital along the axis of Vzz holds 1.01 electrons, and the two across it 1.15 each on average. These counts move charge from anions to cations, so they compare only between sites with like neighbours, and to about 0.03 electron. In our tests such counts followed large changes of a gradient, but not always those of about 10%.", "Vzz at other sites: Mg1 −0.95, Mg2 +0.79, Mg3 −0.61 (with η = 0.98, so of unsure sign), Mg4 +0.40, Mg5 −0.78, Mg6 −0.59, Pd −0.77. Vzz at Pd is unsure, since it changes much with the k-points.", "At another element's site that isn't called unsure, a coarser mesh of k-points may change the gradient by up to a quarter, or by 0.04 × 10²¹ V/m² where it is small."]}, "run_times": {"this_property": ["r²SCAN single point with electric field gradients, 2 runs (20 atoms): 19 s (448 k-points) and 22 s (216 k-points) on 16 vCPUs.", "r²SCAN single point (20 atoms, 210 k-points): 13 s on 16 vCPUs (AMD EPYC).", "Together these used 14 vCPU-minutes."]}}